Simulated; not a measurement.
{"formula": "KZnBe3F9", "space_group": "P-6c2", "property": "phonon spectrum", "method": {"name": "harmonic phonons by finite displacements in r²SCAN", "program": "The DFT code for the forces and phonopy 4.13 for the interpolation, with our own scripts for the force constants and sums", "known_error": "In our tests of r²SCAN on insulators without moments, the highest optical frequency at Γ, without any longitudinal shift, was typically 1.3% from the measured one (91 crystals) and the entropy at 298 K 1.2% (62), with nine in ten within about 6 and 4%, but one soft polar mode was 30% too low."}, "notes": ["The force constants are from frozen waves at 4 distinct wavevectors, on a superlattice that is at least 13 Å across.", "The LO–TO splitting is from Born charges and ε∞ found by perturbation theory with r²SCAN.", "The sums over the modes are given whether or not the crystal survives to each temperature, and leave out anharmonicity and thermal expansion.", "An instability between the calculated wavevectors could be missed, as could a weak one to a uniform strain.", "The Debye temperature is that of a Debye spectrum with the same mean frequency, and can lie far from the usual one, which rests on the sound waves.", "The dispersion's lines are in the reciprocal axes of the conventional cell, and run from Γ up to the wave that doubles the primitive cell. A point with * is interpolated, which is least sure for the lowest branches, and can make a real mode imaginary. At ζ = 0 the longitudinal modes have their shift for that direction.", "The remaining notes are on the crystal's structure and ground state.", "The gap of a halide in r²SCAN is typically 25 to 35% too narrow, by our tests."], "values": {"has_imaginary_modes": false, "highest_frequency_cm-1": 993, "optical_frequencies_at_gamma_cm-1": [71, 71, 74, 78, 82, 82, 94, 105, 105, 108, 108, 120, 133, 133, 140, 140, 145, 145, 149, 165, 173, 173, 179, 179, 187, 193, 206, 209, 209, 229, 229, 253, 254, 263, 263, 265, 265, 275, 285, 285, 287, 287, 289, 348, 348, 371, 371, 376, 376, 411, 411, 412, 412, 420, 426, 429, 457, 507, 520, 592, 592, 605, 605, 692, 692, 747, 747, 756, 756, 830, 830, 837, 837, 840, 840, 857, 857, 859, 879, 896, 993], "frequencies_at_zone_boundary_cm-1": {"M": [31, 45, 53, 58, 61, 73, 76, 89, 96, 101, 106, 113, 115, 123, 127, 130, 133, 136, 144, 145, 150, 151, 158, 160, 173, 173, 179, 181, 185, 191, 199, 203, 212, 219, 228, 258, 259, 267, 271, 280, 282, 283, 287, 292, 301, 315, 363, 375, 378, 384, 385, 391, 409, 410, 410, 412, 413, 426, 426, 443, 488, 496, 594, 598, 602, 616, 690, 690, 753, 759, 788, 814, 817, 838, 840, 840, 851, 856, 862, 882, 884, 891, 901, 939], "L": [48, 48, 71, 71, 74, 74, 84, 84, 103, 103, 110, 110, 112, 112, 119, 119, 128, 128, 140, 140, 148, 148, 155, 155, 173, 173, 185, 185, 197, 197, 204, 204, 218, 218, 243, 243, 259, 259, 275, 275, 280, 280, 291, 291, 305, 305, 366, 366, 384, 384, 392, 392, 409, 409, 412, 412, 417, 417, 431, 431, 495, 495, 598, 598, 606, 606, 690, 690, 756, 756, 803, 803, 817, 817, 841, 841, 851, 851, 873, 873, 896, 896, 921, 921], "A": [52, 52, 52, 52, 81, 81, 88, 88, 88, 88, 92, 92, 107, 107, 125, 125, 125, 125, 141, 141, 141, 141, 178, 178, 178, 178, 183, 183, 219, 219, 219, 219, 222, 222, 254, 254, 260, 260, 260, 260, 286, 286, 289, 289, 289, 289, 354, 354, 354, 354, 398, 398, 398, 398, 412, 412, 423, 423, 444, 444, 515, 515, 598, 598, 598, 598, 692, 692, 751, 751, 751, 751, 832, 832, 832, 832, 851, 851, 851, 851, 887, 887, 990, 990]}, "dispersion_cm-1": {"(ζ, 0, 0)": {"ζ = 0": [0, 0, 0, 71, 71, 74, 78, 82, 82, 94, 105, 105, 108, 108, 120, 133, 140, 140, 145, 145, 147, 149, 165, 173, 173, 179, 185, 187, 193, 206, 209, 210, 229, 235, 253, 254, 263, 263, 265, 265, 275, 285, 285, 287, 289, 302, 348, 359, 371, 371, 376, 376, 411, 411, 412, 412, 420, 426, 429, 457, 507, 520, 592, 597, 605, 610, 692, 692, 747, 749, 756, 823, 830, 837, 837, 838, 840, 857, 857, 859, 879, 896, 896, 993], "ζ = 1/4*": [37, 42, 50, 62, 67, 73, 75, 81, 82, 102, 110, 111, 113, 120, 121, 127, 128, 135, 136, 144, 145, 147, 162, 174, 176, 179, 179, 186, 194, 196, 207, 209, 217, 226, 231, 256, 258, 264, 274, 276, 282, 285, 286, 289, 295, 306, 360, 360, 375, 378, 381, 383, 410, 412, 412, 416, 417, 420, 428, 451, 495, 509, 593, 597, 603, 614, 691, 691, 751, 756, 771, 819, 827, 834, 838, 838, 845, 855, 861, 868, 886, 891, 899, 968], "ζ = 1/2": [31, 45, 53, 58, 61, 73, 76, 89, 96, 101, 106, 113, 115, 123, 127, 130, 133, 136, 144, 145, 150, 151, 158, 160, 173, 173, 179, 181, 185, 191, 199, 203, 212, 219, 228, 258, 259, 267, 271, 280, 282, 283, 287, 292, 301, 315, 363, 375, 378, 384, 385, 391, 409, 410, 410, 412, 413, 426, 426, 443, 488, 496, 594, 598, 602, 616, 690, 690, 753, 759, 788, 814, 817, 838, 840, 840, 851, 856, 862, 882, 884, 891, 901, 939]}, "(ζ, ζ, 0)": {"ζ = 0": [0, 0, 0, 71, 71, 74, 78, 82, 82, 94, 105, 105, 108, 108, 120, 133, 140, 140, 145, 145, 147, 149, 165, 173, 173, 179, 185, 187, 193, 206, 209, 210, 229, 235, 253, 254, 263, 263, 265, 265, 275, 285, 285, 287, 289, 302, 348, 359, 371, 371, 376, 376, 411, 411, 412, 412, 420, 426, 429, 457, 507, 520, 592, 597, 605, 610, 692, 692, 747, 749, 756, 823, 830, 837, 837, 838, 840, 857, 857, 859, 879, 896, 896, 993], "ζ = 1/3*": [31, 54, 57, 60, 61, 64, 84, 91, 92, 104, 105, 112, 115, 117, 130, 134, 136, 137, 138, 142, 144, 149, 159, 165, 166, 176, 177, 185, 186, 192, 198, 206, 207, 217, 228, 248, 259, 270, 276, 279, 282, 284, 286, 293, 305, 312, 363, 368, 384, 387, 390, 404, 406, 407, 410, 411, 413, 415, 427, 442, 476, 505, 592, 596, 608, 616, 690, 691, 755, 763, 786, 810, 813, 835, 842, 846, 849, 870, 871, 876, 879, 891, 896, 933], "ζ = 1/2": [31, 45, 53, 58, 61, 73, 76, 89, 96, 101, 106, 113, 115, 123, 127, 130, 133, 136, 144, 145, 150, 151, 158, 160, 173, 173, 179, 181, 185, 191, 199, 203, 212, 219, 228, 258, 259, 267, 271, 280, 282, 283, 287, 292, 301, 315, 363, 375, 378, 384, 385, 391, 409, 410, 410, 412, 413, 426, 426, 443, 488, 496, 594, 598, 602, 616, 690, 690, 753, 759, 788, 814, 817, 838, 840, 840, 851, 856, 862, 882, 884, 891, 901, 939]}, "(0, 0, ζ)": {"ζ = 0": [0, 0, 0, 71, 71, 74, 82, 82, 85, 97, 105, 105, 108, 108, 120, 133, 133, 140, 140, 145, 145, 149, 165, 173, 173, 179, 179, 193, 206, 209, 209, 229, 229, 229, 253, 254, 263, 263, 265, 265, 285, 285, 285, 287, 287, 289, 348, 348, 371, 371, 376, 376, 411, 411, 412, 412, 420, 426, 431, 457, 507, 520, 592, 592, 605, 605, 692, 692, 747, 747, 756, 756, 830, 830, 837, 837, 840, 840, 857, 857, 879, 896, 987, 993], "ζ = 1/4*": [26, 26, 48, 73, 73, 76, 79, 79, 84, 97, 97, 99, 115, 115, 116, 129, 131, 131, 137, 137, 148, 148, 173, 173, 174, 180, 180, 190, 212, 212, 212, 226, 226, 228, 253, 254, 261, 261, 263, 263, 285, 287, 287, 288, 289, 289, 349, 349, 362, 362, 386, 386, 408, 408, 412, 412, 421, 425, 435, 453, 510, 519, 594, 594, 603, 603, 692, 692, 748, 748, 755, 755, 830, 830, 835, 835, 844, 844, 856, 856, 881, 894, 988, 992], "ζ = 1/2": [52, 52, 52, 52, 81, 81, 88, 88, 88, 88, 92, 92, 107, 107, 125, 125, 125, 125, 141, 141, 141, 141, 178, 178, 178, 178, 183, 183, 219, 219, 219, 219, 222, 222, 254, 254, 260, 260, 260, 260, 286, 286, 289, 289, 289, 289, 354, 354, 354, 354, 398, 398, 398, 398, 412, 412, 423, 423, 444, 444, 515, 515, 598, 598, 598, 598, 692, 692, 751, 751, 751, 751, 832, 832, 832, 832, 851, 851, 851, 851, 887, 887, 990, 990]}}, "density_of_states": {"bin_width_cm-1": 50, "percent_of_modes": [2, 9, 14, 10, 7, 11, 2, 7, 10, 1, 1, 2, 2, 2, 0, 4, 7, 6, 1, 1]}, "mean_frequency_cm-1": 378, "mean_frequency_by_element_cm-1": {"K": 112, "Zn": 191, "Be": 715, "F": 316}, "debye_temperature_of_the_mean_frequency_K": 725, "widest_gap_cm-1": 74, "branch_groups": [{"branches": 46, "range_cm-1": [0, 315], "kinetic_energy_percent": {"F": 71, "K": 13, "Zn": 12}}, {"branches": 14, "range_cm-1": [348, 457], "kinetic_energy_percent": {"F": 84, "Be": 12}}, {"branches": 2, "range_cm-1": [476, 520], "kinetic_energy_percent": {"F": 82, "Be": 15}}, {"branches": 4, "range_cm-1": [592, 616], "kinetic_energy_percent": {"F": 91}}, {"branches": 2, "range_cm-1": [690, 692], "kinetic_energy_percent": {"Be": 61, "F": 39}}, {"branches": 16, "range_cm-1": [747, 993], "kinetic_energy_percent": {"Be": 79, "F": 21}}], "zero_point_energy_meV_per_atom": 70.3, "vibrational_free_energy_meV_per_atom": {"50 K": 70, "100 K": 68, "200 K": 57, "298 K": 38, "600 K": -54, "1000 K": -230}, "vibrational_entropy_J_per_K_mol_atoms": {"50 K": 2.0, "100 K": 6.4, "200 K": 14.8, "298 K": 21.5, "600 K": 36.1, "1000 K": 48.1}, "isochoric_heat_capacity_J_per_K_mol_atoms": {"50 K": 4.0, "100 K": 9.0, "200 K": 15.1, "298 K": 18.5, "600 K": 22.7, "1000 K": 24.1}, "isochoric_specific_heat_at_298_K_J_per_g_K": 0.856, "mean_on_site_force_constant_N_per_m": {"K": 35, "Zn": 187, "Be": 301, "F": 158}, "rms_displacement_along_one_axis_at_298_K_Å": {"K": 0.158, "Zn": 0.101, "Be": 0.102, "F": 0.135}, "rms_displacement_along_one_axis_at_0_K_Å": {"K": 0.067, "Zn": 0.044, "Be": 0.062, "F": 0.068}, "rms_displacement_by_axis_at_298_K_Å": {"K": {"c": 0.193, "perpendicular to c": 0.137}, "Zn": {"c": 0.095, "perpendicular to c": 0.104}, "Be": {"c": 0.108, "perpendicular to c": 0.099}, "F": {"c": 0.147, "perpendicular to c": 0.128}}}, "structure": {"cell": {"a": 6.566, "c": 9.635}, "sites": [["K", "2a", 0, 0, 0], ["Zn", "2c", "1/3", "2/3", 0], ["Be", "6k", 0.4475, 0.0555, 0.25], ["F", "6k", 0.4237, 0.2833, 0.25], ["F", "12l", 0.0822, 0.4094, 0.1182]], "relaxed_in": "r²SCAN", "starting_structure": "a measured one from the Crystallography Open Database"}, "ground_state": {"method": "r²SCAN", "program": "dft", "energy_above_hull_meV_per_atom": 0, "magnetic_order": "none"}, "notes_on_the_results": {"notes": ["The optical frequencies at Γ are without the shift of the longitudinal modes, which takes none above the highest.", "The zone's boundary is listed only where a wave doubles the cell. The softest mode there has 55% of its kinetic energy on F and 38% on K. K moves furthest."]}, "run_times": {"this_property": ["r²SCAN single point (28 atoms, 48 k-points): 24 s on 4 vCPUs (AMD EPYC).", "r²SCAN single point, 71 runs: from 7 s (28 atoms, 48 k-points) to 28 s (56 atoms, 24 k-points) on 16 vCPUs (AMD EPYC), summing to 20 min.", "r²SCAN DFPT permittivity and Born charges with their ground state (28 atoms, 48 k-points, further k-points of its own for the field's response): 15 s on 16 vCPUs (AMD EPYC).", "phonopy, phonon spectrum and thermal properties from given force constants (28 atoms): 7 s on 4 vCPUs (AMD EPYC).", "phonopy, phonon density of states from given force constants (28 atoms): 4 s on 4 vCPUs (AMD EPYC).", "phonopy, phonon dispersion from given force constants (28 atoms): 3 s on 4 vCPUs (AMD EPYC).", "Together these used 5.3 vCPU-hours."]}}